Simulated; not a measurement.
{"formula": "Al2HfO5", "space_group": "Cmcm", "property": "band gap", "method": {"name": "HSE06, without phonons or spin–orbit coupling, but for the values that name the coupling", "program": "dft"}, "notes": ["The change that spin–orbit coupling makes to the gap is from HSE06 made self-consistent with it."], "values": {"band_gap_eV": 6.82, "gap_type": "direct", "valence_top_at": "Γ", "conduction_bottom_at": "Γ", "least_direct_gap_eV": 6.82, "band_gap_with_spin_orbit_eV": 6.82, "least_direct_gap_with_spin_orbit_eV": 6.82}, "structure": {"cell": {"a": 3.634, "b": 9.515, "c": 10.216}, "sites": [["Al", "8f", 0, 0.1368, 0.0474], ["Hf", "4c", 0, 0.8119, 0.25], ["O", "4c", 0, 0.2224, 0.25], ["O", "8f", 0, 0.0403, 0.6127], ["O", "8f", 0, 0.3102, 0.5618]], "relaxed_in": "r²SCAN", "starting_structure": "a calculated one from the Materials Project"}, "ground_state": {"method": "r²SCAN", "program": "dft", "energy_above_hull_meV_per_atom": 96, "band_gap_eV": 5.82, "band_gap_with_spin_orbit_eV": 5.82, "magnetic_order": "none"}, "notes_on_the_results": {"on_the_method": {"known_error": "In our tests on 19 crystals other than halides to which it gave over 6 eV, HSE06 missed the measured gap, mostly an edge of absorption, by 0.65 eV on average, and was usually too narrow."}}, "run_times": {"this_property": ["HSE06 single point with band energies (16 atoms, 30 k-points, bands at 5 k-points): 11 s on 16 vCPUs (AMD EPYC).", "HSE06 single point (16 atoms, 24 k-points): 9 s on 16 vCPUs (AMD EPYC).", "HSE06+SOC single point (16 atoms, 24 k-points): 38 s on 16 vCPUs (AMD EPYC).", "Together these used 15 vCPU-minutes."]}}